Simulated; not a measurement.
{"formula": "Ti4FeIr", "space_group": "P4/mmm", "property": "plasma frequency and Fermi velocity", "method": {"name": "r²SCAN", "program": "The DFT code and BoltzTraP2 26.3.1", "known_error": "In our tests on 28 metals, its plasma frequencies missed the measured ones by 13% in the median and were mostly too high, most of all in the magnets Fe and FeSn, at 1.7 and 2.6 times the measured."}, "notes": ["BoltzTraP2 interpolated the bands from 216 irreducible k-points. The sums over the Fermi surface are at 300 K, without spin–orbit coupling. The plasma frequency is Drude's, unscreened. All electrons are taken to have one mean free path λ, which isn't calculated. Correlations that make electrons heavier are left out.", "These are the figures of the magnetic order that is given, and can change much with that order.", "The remaining notes are on the crystal's structure and ground state.", "r²SCAN puts the magnetic metals Cr, Fe and Co too low in energy beside many of their compounds, so one that has been made can seem unstable, most of all where that element is among its competing phases."], "caution": "The crystal's structure or ground state is in some doubt; see the notes after the results.", "values": {"plasma_frequency_eV": 3.7, "rms_fermi_velocity_1e5_m_per_s": 3.34, "resistivity_times_mean_free_path_1e-16_ohm_m2": 12.4, "lowest_plasma_frequency_eV": 2.75, "highest_plasma_frequency_eV": 4.09, "resistivity_times_mean_free_path_along_best_axis_1e-16_ohm_m2": 10.1, "resistivity_times_mean_free_path_along_worst_axis_1e-16_ohm_m2": 23.0, "spin_polarisation_of_current_percent": -11}, "structure": {"cell": {"a": 3.026, "c": 9.652}, "sites": [["Ti", "2g", 0, 0, 0.3347], ["Ti", "2h", 0.5, 0.5, 0.1493], ["Fe", "1a", 0, 0, 0], ["Ir", "1d", 0.5, 0.5, 0.5]], "relaxed_in": "r²SCAN", "starting_structure": "a calculated one from the Alexandria database"}, "ground_state": {"method": "r²SCAN", "program": "dft", "energy_above_hull_meV_per_atom": 63, "magnetic_order": "ferromagnetic", "kind_of_order_is_decided_in_this_method": false}, "notes_on_the_results": {"notes": ["The plasma frequency is 4.09 eV in the ab plane and 2.75 along c, with a root mean square of 3.70.", "The resistivity times λ is 10.1 × 10⁻¹⁶ Ω m² in the ab plane and 23.0 along c, with a harmonic mean of 12.4.", "The mean plasma frequency is 2.48 eV for the majority spin and 2.75 eV for the minority spin, which add in squares. In these sums the two spins have 0.30 and 0.39 states per eV and atom, with root-mean-square velocities of 3.38 and 3.31 × 10⁵ m/s. With one relaxation time, the current's spin polarisation is 11%, in favour of the minority spin.", "The remaining notes are on the crystal's structure and ground state.", "The magnetic order is undecided, since the lowest states are too close to rank with confidence. DFT often gives a metal weak moments that the real one lacks, so this one's may not be real."]}, "run_times": {"this_property": ["r²SCAN single point with band energies (6 atoms, 972 k-points, bands at 98 k-points, spin-polarised): 29 s on 4 vCPUs (AMD EPYC).", "r²SCAN single point with band energies, 2 runs (6 atoms, 972 k-points, spin-polarised): 15 s (bands at 216 k-points) and 16 s (bands at 320 k-points) on 16 vCPUs (AMD EPYC).", "BoltzTraP2, band interpolation and Boltzmann transport, 2 runs (6 atoms, 13 bands): 5 s (98 irreducible k-points) and 6 s (216 irreducible k-points) on 4 vCPUs (AMD EPYC).", "Together these used 11 vCPU-minutes."]}}